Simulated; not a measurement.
{"formula": "Ga13Al3", "space_group": "P1", "property": "relaxed structure and formation energy", "method": {"name": "r²SCAN", "program": "dft", "known_error": "On alloys and other crystals with few anions or none in our tests, it missed measured formation enthalpies by 0.05 eV per atom and volumes by 1.5% on average. Its competing phases and elements may have used any of our builds. Put on one zero, their energies agreed within 0.13 meV per atom in nine of ten, but about one magnetic run in fifty ended in another state."}, "notes": ["The hull is built from a list of measured and predicted phases of these elements, in the same method. Most of those were relaxed by a learned potential and then loosely by DFT, which in a few left the potential's cell as it was.", "The states at the Fermi level are averaged over about 0.1 eV.", "A label such as Ga1 counts that element's sites, in the structure's order.", "The formation energy is relative to α-Ga and fcc Al.", "Our list of phases has no other structure of this formula, so none was compared."], "caution": "Some of these results are doubtful; see the notes after them.", "structure": {"cell": {"a": 5.479, "b": 5.385, "c": 10.006, "alpha": 90.96, "beta": 96.39, "gamma": 104.16}, "sites": [["Ga", "1a", 0, 0, 0], ["Ga", "1a", 0.0001, 0.2475, 0.7541], ["Ga", "1a", 0.0619, 0.6958, 0.5116], ["Ga", "1a", 0.0654, 0.9545, 0.267], ["Ga", "1a", 0.1805, 0.2181, 0.507], ["Ga", "1a", 0.3778, 0.4755, 1.0101], ["Ga", "1a", 0.3837, 0.7487, 0.7553], ["Ga", "1a", 0.4995, 0.0017, 0.9977], ["Ga", "1a", 0.5651, 0.9421, 0.2691], ["Ga", "1a", 0.6784, 0.1904, 0.5138], ["Ga", "1a", 0.6888, 0.4695, 0.2644], ["Ga", "1a", 0.8771, 0.4717, 1.0116], ["Ga", "1a", 0.8837, 0.7238, 0.7606], ["Al", "1a", 0.1928, 0.4868, 0.2654], ["Al", "1a", 0.5034, 0.2773, 0.7564], ["Al", "1a", 0.5586, 0.6657, 0.5124]], "relaxed_in": "r²SCAN", "before_relaxation": {"source": "a calculated one from the Alexandria database", "space_group": "P1", "cell": {"a": 5.655, "b": 5.706, "c": 9.864, "alpha": 95.9, "beta": 96.52, "gamma": 108.8}, "sites": [["Ga", "1a", 0, 0, 0], ["Ga", "1a", 0.0048, 0.2246, 0.7503], ["Ga", "1a", 0.0542, 0.5747, 0.4889], ["Ga", "1a", 0.0796, 0.8188, 0.2475], ["Ga", "1a", 0.1551, 0.1022, 0.4988], ["Ga", "1a", 0.395, 0.4817, 0.989], ["Ga", "1a", 0.4137, 0.7397, 0.73], ["Ga", "1a", 0.4961, 0.0012, 0.9902], ["Ga", "1a", 0.5772, 0.7889, 0.249], ["Ga", "1a", 0.6482, 0.0595, 0.5091], ["Ga", "1a", 0.6617, 0.3055, 0.2536], ["Ga", "1a", 0.8939, 0.47, 0.9998], ["Ga", "1a", 0.914, 0.705, 0.7447], ["Al", "1a", 0.1712, 0.3468, 0.2473], ["Al", "1a", 0.5109, 0.2635, 0.7466], ["Al", "1a", 0.5546, 0.5404, 0.495]]}}, "values": {"formation_energy_eV_per_atom": 0.094, "energy_above_hull_meV_per_atom": 94, "cohesive_energy_eV_per_atom": 2.89, "band_gap_eV": 0.0, "states_at_fermi_level_per_eV_per_atom": 0.33, "unenhanced_sommerfeld_coefficient_mJ_per_K2_per_mol_of_atoms": 0.77, "density_g_per_cm3": 5.77, "volume_Å3_per_atom": 17.76, "magnetic_order": "none", "dimensions_of_bonding": 3, "is_polar": true, "nearest_neighbours_Å": {"Ga–Ga": 2.68, "Ga–Al": 2.72}, "neighbours": {"Ga1": "8 Ga at 2.68 to 2.86 Å", "Ga2 and Ga6": "2 Al at 2.72 to 2.95 Å and 8 Ga at 2.74 to 3.13 Å", "Ga3 and Ga11": "3 Al at 2.72 to 2.92 Å and 7 Ga at 2.73 to 3.06 Å", "Ga4 and Ga9": "6 Ga at 2.68 to 2.90 Å and 2 Al at 2.77 to 2.87 Å", "Ga5": "6 Ga at 2.70 to 2.80 Å and 3 Al (1 at 2.76, 1 at 2.84 and 1 at 2.86 Å)", "Ga7 and Ga10": "6 Ga at 2.69 to 3.01 Å and 3 Al at 2.74 to 2.79 Å", "Ga8": "7 Ga at 2.69 to 2.84 Å and 1 Al at 2.85 Å", "Ga12": "8 Ga at 2.74 to 3.04 Å and 2 Al at 2.90 and 3.08 Å", "Ga13": "7 Ga at 2.72 to 2.87 Å and 2 Al at 2.77 and 2.86 Å", "Al1 and Al3": "9 Ga at 2.72 to 2.92 Å and 1 Al at 2.99 Å", "Al2": "10 Ga at 2.72 to 3.08 Å"}, "lowest_mixture_of_other_formulas": [{"formula": "Ga", "share_of_atoms": 0.812}, {"formula": "Al", "share_of_atoms": 0.188}], "energy_above_that_mixture_meV_per_atom": 94}, "notes_on_the_results": {"notes": ["DFT reaches this structure both by itself and after a learned potential has taken the relaxation's first steps. No distortion of lower symmetry was looked for, except any that an order of spins or orbitals brings, so the crystal may be unstable against one.", "The crystal's relaxation moved far from the starting structure.", "No moments survive from a start with parallel spins."]}, "run_times": {"relaxation_and_ground_state": ["The learned potential PET-MAD, first guess at the structure, which DFT may not use (16 atoms): 23 s on 4 vCPUs (AMD EPYC).", "r²SCAN single point, 8 runs (16 atoms): from 14 s (40 k-points, spin-polarised) to 44 s (360 k-points) on 16 vCPUs (AMD EPYC), summing to 3.4 min.", "r²SCAN relaxation, 7 runs (16 atoms): from 25 s (75 k-points, 6 steps) to 2.3 min (378 k-points, 11 steps) on 16 vCPUs (AMD EPYC), summing to 7.5 min.", "r²SCAN single point with band energies (16 atoms, 168 k-points, bands at 394 k-points): 53 s on 16 vCPUs (AMD EPYC).", "Together these used 3.2 vCPU-hours."]}}